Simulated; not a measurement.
{"formula": "Ca3Pt7Zn2", "space_group": "R-3m", "property": "optical response and colour of a metal", "method": {"name": "r²SCAN", "program": "dft", "known_error": "In our tests on 21 metals, its reflectance near 633 nm missed the measured one by 4 percentage points in the median, but by 19 to 28 in copper, TiN and AuAl₂, and in an earlier test by 38 in VN."}, "notes": ["The spectrum is that of independent particles, without local fields or spin–orbit coupling. The free electrons' damping isn't calculated, but taken as 0.1 eV. The transitions between bands are smeared by 0.1 eV, and their lifetimes, which would smooth peaks and dips, are left out.", "A reflectance is a flat surface's at normal incidence, and the colour is that of its mirror reflection in daylight. They and ε are means over polarisations. The film is free-standing and has that mean ε, and the sunlight is AM1.5G. The sphere is far smaller than the wavelength, and a value for a range is a mean over photon energy.", "The lowest plasmon is taken as the first energy at which ε₁ rises through zero with an ε₂ under 2, or under 5 if that zero is sharp. The strongest peak of energy loss can lie far higher. Over 8 eV ε₁ often grazes zero, so the plasmon can be many eV wide, and another zero could have counted. Its energy hasn't been tested against measurement."], "values": {"unscreened_plasma_energy_of_free_electrons_eV": 3.21, "least_unscreened_plasma_energy_over_polarisations_eV": 2.34, "polarisation_of_plasmon_and_onset": "across c", "lowest_plasmon_eV": 11.62, "interband_onset_eV": null, "reflectance_percent": {"450 nm": 57, "550 nm": 58, "633 nm": 60, "650 nm": 60}, "permittivity_at_633_nm": {"ε1": -5.8, "ε2": 22}, "interband_ε2": {"0.5 eV": 71, "0.75 eV": 55, "1 eV": 35, "1.25 eV": 38, "1.5 eV": 28, "2 eV": 21, "3 eV": 11, "5 eV": 4.9}, "plasmonic_quality_−ε1/ε2_at_633_nm": 0.26, "colour_CIELAB": {"L*": 81, "a*": 1, "b*": 2, "C*": 2}, "sunlight_absorbed_by_an_opaque_piece_percent": 38, "daylight_through_a_10_nm_film_percent": 23, "width_of_hyperbolic_range_eV": 0.0, "absorption_of_a_small_sphere_in_water_um2_per_um3": {"400 to 700 nm": 17, "700 to 1350 nm": 4.8}, "mean_interband_ε2_from_800_to_2500_nm": 44}, "structure": {"cell": {"a": 5.463, "c": 25.269}, "sites": [["Ca", "3a", 0, 0, 0], ["Ca", "6c", 0, 0, 0.1407], ["Pt", "3b", 0, 0, 0.5], ["Pt", "18h", 0.1652, 0.8348, 0.2532], ["Zn", "6c", 0, 0, 0.3339]], "relaxed_in": "r²SCAN", "starting_structure": "a calculated one from the Alexandria database"}, "ground_state": {"method": "r²SCAN", "program": "dft", "energy_above_hull_meV_per_atom": 16, "magnetic_order": "none"}, "notes_on_the_results": {"notes": ["The free electrons' plasma energy is 3.21 eV (3.6 across c and 2.3 along c). The plasmon is given for light polarised across c, where the crystal conducts best. That polarisation's ε₁ first rises through zero at 5.30 eV, but with an ε₂ of 4.5 that is too damped to count as a plasmon. With such a loss a zero counts only if its width is under a fifth of its energy, and this one's width is 4.89 eV. The lowest zero that is sharp, or has little loss, is the plasmon at 11.62 eV.", "For light polarised across c, the ε₂ of the transitions between bands is already over 1 at 0.3 eV, the lowest energy that is looked at, so no onset is given. A clear window, in which it stays under 1 just above the plasmon, is looked for only where the plasmon lies under 5 eV.", "At 633 nm, by axis, ε is −2.7 + 20i across c and −12 + 27i along c. Depending on the polarisation, it reflects 56% across c and 68% along c, a contrast of 11 points by the unrounded values.", "The absorption of a small sphere of it in water has no strong, clear peak between 0.5 and 5 eV, but rises to 82 μm² per μm³ by 5 eV. The sphere's plasmon needs ε₁ near −3.5 and a small ε₂.", "From 5.30 eV to 7.42 eV, ε₁ is negative for one polarisation and positive for another, and that is the widest of several such stretches. But to count as hyperbolic it has to be larger in size than ε₂ in both, and no such range is 0.05 eV wide. Within that stretch it comes nearest at 6.20 eV, where ε is 0.94 + 4.7i across c and −1.2 + 4.3i along c."]}, "run_times": {"this_property": ["r²SCAN single point with independent-particle optics (12 atoms, 256 k-points, 205 bands, k·p interpolation between the k-points): 91 s on 4 vCPUs (AMD EPYC)."]}}